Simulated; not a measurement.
{"formula": "MgCdGe2P4", "space_group": "I-4", "property": "relaxed structure and formation energy", "method": {"name": "r²SCAN", "program": "dft", "known_error": "On compounds other than oxides and halides in our tests, it missed measured formation enthalpies by 0.06 eV per atom and volumes by 1.6% on average. Its competing phases and elements may have used one too. Put on one zero, their energies agreed within 0.13 meV per atom in nine of ten, but about one magnetic run in fifty ended in another state."}, "notes": ["A learned potential took the relaxation's first steps, and DFT finished it. No distortion of lower symmetry was looked for, except any that an order of spins or orbitals brings, so the crystal may be unstable against one.", "The hull is built from a list of measured and predicted phases of these elements, in the same method. Most of those were relaxed by a learned potential and then loosely by DFT, which in a few left the potential's cell as it was.", "A label such as Ge1 counts that element's sites, in the structure's order.", "The formation energy is relative to hcp Mg, hcp Cd, diamond Ge and black P (measured enthalpies usually start from red P or else from white P, which lies higher).", "Our list of phases has no other structure of this formula, so none was compared.", "The gap in r²SCAN is typically 20 to 30% too narrow, by our tests."], "structure": {"cell": {"a": 5.76, "c": 10.725}, "sites": [["Mg", "2a", 0, 0, 0], ["Cd", "2c", 0, 0.5, 0.25], ["Ge", "2b", 0, 0, 0.5], ["Ge", "2d", 0, 0.5, 0.75], ["P", "8g", 0.218, 0.2529, 0.6233]], "relaxed_in": "r²SCAN", "before_relaxation": {"source": "a calculated one from the Open Quantum Materials Database", "space_group": "I-4", "cell": {"a": 5.802, "c": 10.785}, "sites": [["Mg", "2a", 0, 0, 0], ["Cd", "2c", 0, 0.5, 0.25], ["Ge", "2b", 0, 0, 0.5], ["Ge", "2d", 0, 0.5, 0.75], ["P", "8g", 0.2197, 0.2535, 0.623]]}}, "values": {"formation_energy_eV_per_atom": -0.288, "energy_above_hull_meV_per_atom": 0, "cohesive_energy_eV_per_atom": 3.3, "band_gap_eV": 1.76, "gap_is_direct": false, "least_direct_gap_eV": 1.79, "density_g_per_cm3": 3.79, "volume_Å3_per_atom": 22.24, "magnetic_order": "none", "dimensions_of_bonding": 3, "is_polar": false, "nearest_neighbours_Å": {"Ge–P": 2.33, "Mg–P": 2.53, "Cd–P": 2.57}, "neighbours": {"Mg": "4 P at 2.53 Å [MgP₄ tetrahedron, angles 106 to 117°]", "Cd": "4 P at 2.57 Å [CdP₄ tetrahedron, angles 106 to 116°]", "Ge1": "4 P at 2.33 Å [GeP₄ tetrahedron]", "Ge2": "4 P at 2.33 Å [GeP₄ tetrahedron]", "P": "2 Ge at 2.33 Å, 1 Mg at 2.53 Å and 1 Cd at 2.57 Å"}, "shortest_distances_of_other_pairs_Å": {"Mg–Cd": 3.93, "Mg–Ge": 3.93, "Cd–Ge": 3.93, "Ge–Ge": 3.93}, "lowest_mixture_of_other_formulas": [{"formula": "CdGeP2", "space_group": "I-42d", "share_of_atoms": 0.5, "formation_energy_eV_per_atom": -0.171, "structure_is_from": "the Materials Project"}, {"formula": "MgP4", "space_group": "P2_1/c", "share_of_atoms": 0.25, "formation_energy_eV_per_atom": -0.399, "structure_is_from": "the Materials Project"}, {"formula": "Mg3P2", "space_group": "Ia-3", "share_of_atoms": 0.125, "formation_energy_eV_per_atom": -0.824, "structure_is_from": "the Materials Project"}, {"formula": "Ge", "share_of_atoms": 0.125}], "energy_above_that_mixture_meV_per_atom": 0}, "notes_on_the_results": {"notes": ["Through its 4 P, Mg shares corners with 4 Cd and 8 Ge. Through its 4 P, Cd shares corners with 4 Mg and 8 Ge. Through its 4 P, each Ge shares corners with 4 Mg, 4 Cd and 4 Ge (Ge–P–Ge 115°).", "No moments survive from a start with parallel spins.", "The band gap is indirect, from Γ to a point near k = (0.15, 0, 1). The least direct gap lies at a point near k = (0, 0, 0.01). Here k is in the reciprocal axes of the conventional cell."]}, "run_times": {"relaxation_and_ground_state": ["The learned potential PET-MAD, first guess at the structure, which DFT may not use (8 atoms): 12 s on 4 vCPUs (AMD EPYC).", "r²SCAN single point, 2 runs (8 atoms): 6 s (245 k-points) and 8 s (4×4×4 k-mesh, spin-polarised) on 4 vCPUs (AMD EPYC).", "r²SCAN relaxation (8 atoms, 4×4×4 k-mesh, 5 steps): 9 s on 4 vCPUs (Intel Xeon Platinum 8488C).", "r²SCAN single point with band energies, 3 runs (8 atoms, 4×4×4 k-mesh): from 8 s (bands at 18 k-points) to 19 s (bands at 63 k-points) on 4 vCPUs (Intel Xeon 6975P-C), summing to 35 s.", "Together these used 4.7 vCPU-minutes."]}}